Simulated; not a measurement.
{"formula": "Cr2N", "space_group": "P-31m", "property": "dilute substitutional solute", "of": {"solute": "S"}, "method": {"name": "r²SCAN supercell, relaxed in a fixed cell and corrected for its strain", "program": "dft", "known_error": "In pure non-magnetic metals, plain r²SCAN missed 22 measured heats of solution by 0.13 eV on average and up to 0.5, 32 changes of volume by 0.6 Å³ and up to 3.8, with transition metals' the worst, and 18 bindings with a vacancy by 0.07 eV and up to 0.2, and all three heats at saturation were 0.3 to 0.7 eV too high; no compound was checked; no magnet was checked in this functional."}, "notes": ["One atom of S took the place of one of N or Cr in an antiferromagnetic supercell of 72 atoms that repeats every 9.7 Å, and the atoms were relaxed in the fixed cell. Each of four unlike sites was calculated.", "An element's sites are numbered in the order in which the structure lists them.", "The remaining notes are on the crystal's structure and ground state.", "A real form can lie above another if it is made at high pressure or temperature. DFT can also misrank two forms, as r²SCAN puts rutile above anatase, and hcp Co above bcc.", "r²SCAN can give a metal moments that are too large, or that the real one lacks, and can choose the wrong order.", "r²SCAN puts the magnetic metals Cr, Fe and Co too low in energy beside many of their compounds, so this crystal's energy above the hull may be too high."], "caution": "The crystal's structure or ground state is in some doubt; see the notes after the results.", "structure": {"cell": {"a": 4.852, "c": 4.534}, "sites": [["Cr", "6k", 0.3353, 0, 0.2454], ["N", "1a", 0, 0, 0], ["N", "2d", "1/3", "2/3", 0.5]], "relaxed_in": "r²SCAN", "starting_structure": "a measured one from the Crystallography Open Database"}, "values": {"replaces": "N", "site": ["N", "1a", 0, 0, 0], "heat_of_solution_from_its_element_eV": 0.53, "chemical_potential_of_the_replaced_atom_for_that_heat_from_its_element_eV": -1.72, "heat_of_solution_at_saturation_eV": 2.32, "change_of_volume_Å3_per_solute_atom": 13.7}, "ground_state": {"method": "r²SCAN", "program": "dft", "energy_above_hull_meV_per_atom": 138, "magnetic_order": "antiferromagnetic"}, "notes_on_the_results": {"notes": ["Its heat of solution on N1 is 0.53 eV, counted from orthorhombic S₈ (space group Fddd). By these energies the host lies above a mixture of other phases, and so can't grow in equilibrium. The conditions that those would set stand in for its growth, with a chemical potential, counted from the element at 0 K, of −1.72 eV for N. The heat would be 0.57 eV on N2, 1.66 eV on Cr and 2.23 eV on Cr. At saturation the heat on N1 is 2.32 eV, with chemical potentials, counted from the elements at 0 K, of −1.79 eV for S and −1.72 eV for N, in equilibrium with elemental Cr, solid CrN from the Materials Project and solid Cr₅S₆ from the Materials Project. The higher the heat at saturation, the less dissolves. The host lies 138 meV per atom above its competing phases of other formulas, and is taken as level with them for the chemical potentials, which is a convention: setting them by the host and some of those phases could move a heat by many times that much.", "With the S on N1, relaxing moves the nearest atoms: 6 Cr by 0.17 Å outwards. The S stays on the site, and as nearest neighbours has 6 Cr at 2.14 Å. By the cell's stress and the host's bulk modulus, each atom of S would swell the crystal by 13.7 Å³, or 134% of a mean atom's volume. For the fixed cell's strain, 0.10 eV has been taken off its energy there. For a large misfit, larger cells changed the heats by up to 0.2 eV in our three tests, and may change them by more. The S itself has next to no moment. The cell has a net moment of 0.76 μB.", "On N2 the S would change the volume by +12.8 Å³, and has 6 Cr at 2.17 to 2.20 Å. On Cr it would change the volume by +9.8 Å³, ends 1.01 Å off the site, and has 5 Cr at 2.20 to 2.43 Å and 3 N at 2.46 to 2.62 Å. On Cr it would change the volume by +10.3 Å³, ends 1.01 Å off the site, and has 4 Cr at 2.21 to 2.32 Å and 2 N at 2.41 to 2.47 Å.", "No site between the atoms was calculated. Each cell was relaxed again after the S had been pushed 0.3 Å off its place, so that no symmetry could hold it. That gained no more than 0.02 eV. A lower form may still have been missed. Zero-point motion and the entropy of vibrations are left out.", "The remaining notes are on the crystal's structure and ground state.", "Another structure of this formula, one built by analogy with a form of Mn₂N, in space group Pbcn, lies 11 meV per atom below the crystal.", "In its magnetic order, a distortion strains the crystal by up to 1.1% and shifts atoms by up to 0.08 Å, which is averaged out in the structure that is given."]}, "run_times": {"this_property": ["Choice of a supercell: 2 s on 16 vCPUs (AMD EPYC).", "r²SCAN single point (18 atoms, 768 k-points, spin-polarised): 31 s on 16 vCPUs (AMD EPYC).", "r²SCAN single point, 6 runs (spin-polarised): from 38 s (18 atoms, 768 k-points) to 11 min (72 atoms, 192 k-points) on 16 vCPUs (AMD EPYC), summing to 27 min.", "r²SCAN relaxation in a fixed cell, 12 runs (72 atoms, 3×3×3 k-mesh, spin-polarised): from 59 s (6 steps) to 7.4 min (11 steps) on 16 vCPUs (AMD EPYC), summing to 42 min.", "Together these used 19 vCPU-hours.", "Its runs, timed or not, include those on the perfect crystal, but not any shared ones behind its elements' energies and its competing phases."]}}